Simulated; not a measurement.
{"formula": "CaReBr6", "space_group": "R-3", "property": "electric field gradients and quadrupole couplings", "method": {"name": "r²SCAN+rVV10", "program": "dft", "known_error": "In our tests on 74 crystals, none a known magnet or with a U, 83 quadrupole couplings lay typically 10% from the measured ones, but small ones can be far off, and in four salts with nearly degenerate d orbitals Fe's Mössbauer splittings were mostly 1.6 to 3 times too large."}, "notes": ["The gradients are for atoms at rest. Vzz is the tensor's principal value of largest size. A coupling is the size of eQVzz/h, for the isotope's tabulated quadrupole moment Q (Stone, IAEA, INDC(NDS)-0833, 2021). The gradients are calculated with harder PAW data than usual, which can change the gradients at elements other than Re by about a tenth.", "Spin–orbit coupling is left out, which can move the gradients at and beside Re. In our tests it moved some heavy elements' by next to nothing, and Bi's in Bi₂Se₃ by over half.", "The gradients are those of the magnetic state, whose order, uneven filling of the orbitals or slight distortion can give a site a gradient or an asymmetry that the structure's symmetry forbids. Where it makes a site's atoms differ, the largest is given. An NQR line leaves out the hyperfine field of that order, which would split it.", "The remaining notes are on the crystal's structure and ground state.", "Without a U, the gap in r²SCAN+rVV10 of a compound with moments on an open d shell can be several times too narrow.", "With spin–orbit coupling a gap in r²SCAN+rVV10 is usually too narrow, so it needn't be nearer the real one than the gap without.", "The magnetic orders were compared without spin–orbit coupling, which is strong on Re, and can change which is lowest.", "r²SCAN+rVV10 can choose the wrong magnetic order, or give one to a crystal that really has none."], "structure": {"cell": {"a": 6.622, "c": 18.353}, "sites": [["Ca", "3a", 0, 0, 0], ["Re", "3b", 0, 0, 0.5], ["Br", "18f", 0.0254, 0.3241, 0.4218]], "relaxed_in": "r²SCAN+rVV10", "starting_structure": "a calculated one from the Alexandria database"}, "values": {"sites": {"Ca": {"Vzz_1e21_V_per_m2": -0.171, "asymmetry": 0.05, "isotope": "43Ca", "quadrupole_coupling_size_MHz": 0.169, "highest_NQR_line_MHz": 0.036}, "Re": {"Vzz_1e21_V_per_m2": -0.59, "asymmetry": 0.23, "Vzz_axis": "along c", "isotope": "187Re", "quadrupole_coupling_size_MHz": 27.7, "highest_NQR_line_MHz": 8.24}, "Br": {"Vzz_1e21_V_per_m2": 34.1, "asymmetry": 0.22, "isotope": "79Br", "quadrupole_coupling_size_MHz": 254, "highest_NQR_line_MHz": 128}}}, "ground_state": {"method": "r²SCAN+rVV10", "program": "dft", "energy_above_hull_meV_per_atom": 38, "magnetic_order": "antiferromagnetic"}, "notes_on_the_results": {"notes": ["By Löwdin's projections, Re's d orbitals hold 5.41 electrons, and dxy + dx²−y² − (dxz + dyz)/2 − dz² is −0.02, with z along the axis of Vzz. These counts move charge from anions to cations, so they compare only between sites with like neighbours, and to about 0.03 electron. A positive imbalance makes Vzz more positive, but uneven p orbitals, which aren't counted, often outweigh it."]}, "run_times": {"this_property": ["r²SCAN+rVV10 single point with electric field gradients (16 atoms, 100 k-points, spin-polarised, 800 eV cutoff): 93 s on 16 vCPUs (AMD EPYC).", "r²SCAN+rVV10 single point (16 atoms, 100 k-points, spin-polarised): 25 s on 16 vCPUs (AMD EPYC).", "Together these used 31 vCPU-minutes."]}}